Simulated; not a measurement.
{"formula": "Cs2HgSe2", "space_group": "Pbam", "property": "an insulator's gap by self-consistent GW, with excitons in the screening", "method": {"name": "QSGW with the vertex, starting from the crystal as relaxed in r²SCAN+rVV10", "program": "VASP 6.6.1; our DFT code", "as_run": ["QSGW with the vertex, by VASP on top of our DFT code's G₀W₀, on the structure that r²SCAN+rVV10 relaxed in our DFT code, without spin–orbit coupling or phonons. Starting from HSE06, the levels and orbitals are iterated in both G and the screening, first plainly and then with the attraction between electrons and holes in the screening."], "by_quantity": ["band gap, least direct gap: QSGW with the vertex"], "in_general": "Quasiparticle self-consistent GW, with a vertex that adds the attraction between electrons and holes to its screening, and so removes most of plain QSGW's excess. A like method missed measured gaps by 0.3 eV on average over 101 crystals (Großmann and colleagues, 2025). Spin–orbit coupling and phonons, which both narrow gaps, are left out. Our DFT code calculates the first step and VASP the further cycles. Our own scripts extrapolate the first step in plane waves and k-points, add the cycles' change, corrected for their coarse mesh, and interpolate onto denser bands.", "caveats": ["The vertex's step is from 4 k-points, with 42 filled bands and 59 empty ones. The numerical error is about ±0.31 eV, its largest part from the vertex's bands and cycles."]}, "notes": ["QSGW with the vertex, by VASP on top of our DFT code's G₀W₀, on the structure that r²SCAN+rVV10 relaxed in our DFT code, without spin–orbit coupling or phonons. Starting from HSE06, the levels and orbitals are iterated in both G and the screening, first plainly and then with the attraction between electrons and holes in the screening.", "The attraction between electrons and holes makes the electrons screen more strongly, and that is what narrows the gap."], "structure": {"cell": {"a": 8.221, "b": 10.265, "c": 4.734}, "sites": [["Cs", "4g", 0.1057, 0.3314, 0], ["Hg", "2b", 0, 0, 0.5], ["Se", "4h", 0.2282, 0.5933, 0.5]], "relaxed_in": "r²SCAN+rVV10", "starting_structure": "a measured one from the Crystallography Open Database"}, "values": {"band_gap_by_QSGW_with_the_vertex_in_eV": 3.97, "least_direct_gap_by_QSGW_with_the_vertex_in_eV": 4.0}, "notes_on_the_results": {"notes": ["Band gap by QSGW with the vertex: 3.97 eV, indirect, from the zone-boundary point k = (0.5, 0, 0) to Γ. The least direct gap is 4.00 eV, at Γ. Other k-points, in another valley or along a flat band, lie so near an edge in energy that whether the gap is direct is too close to tell. Taken at face value, the valence band is 0.02 eV lower at the zone-boundary point k = (0.5, 0.5, 0) than at the zone-boundary point k = (0.5, 0, 0). Here k is in the reciprocal axes of the conventional cell.", "Between the two edge states HSE06 gives a gap of 2.86 eV, one step of GW from it gives 3.92, QSGW gives 4.40 and QSGW with the vertex gives 3.97.", "Spin–orbit coupling narrows r²SCAN's gap by 0.09 eV, which isn't included."], "on_the_method": {"uncertainty_of_the_calculation": {"band gap": "0.31 eV"}}}, "run_times": {"this_calculation": ["Our DFT code, G₀W₀@HSE06 quasiparticle energies with their ground state, 2 runs (10 atoms, 977 bands, 100 eV screening cutoff): 99 s (8 k-points) and 2.6 min (16 k-points) on 16 vCPUs (Intel Xeon).", "Our DFT code, G₀W₀@r²SCAN quasiparticle energies with their ground state, 3 runs (10 atoms, 2 k-points): from 15 s (977 bands, 100 eV screening cutoff) to 92 s (1,993 bands, 165 eV screening cutoff) on 4 vCPUs (AMD EPYC), summing to 2.5 min.", "Our DFT code, G₀W₀@r²SCAN quasiparticle energies with their ground state (10 atoms, 2 k-points, 3,873 bands, 260 eV screening cutoff): 74 s on 60 vCPUs (AMD EPYC).", "Our DFT code, r²SCAN+rVV10 single point with band energies, 2 runs (10 atoms, 45 k-points): 7 s (bands at 2 k-points) and 23 s (bands at 1 k-point) on 4 vCPUs.", "Our DFT code, r²SCAN single point, 2 runs (10 atoms): 19 s (45 k-points) and 20 s (96 k-points) on 4 vCPUs (AMD EPYC).", "Our DFT code, r²SCAN single point with band energies (10 atoms, 45 k-points, bands at 54 k-points): 10 s on 16 vCPUs (AMD EPYC).", "Our DFT code, r²SCAN single point with band energies, 3 runs (10 atoms, 45 k-points): from 7 s (bands at 1 k-point) to 19 s (bands at 7 k-points) on 4 vCPUs (AMD EPYC), summing to 42 s.", "Our DFT code, r²SCAN+SOC single point with band energies (10 atoms, 45 k-points, with a search for the band edges over many further k-points): 13 s on 16 vCPUs (AMD EPYC)."]}}